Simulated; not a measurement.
{"formula": "SrIrGaSn", "space_group": "R3m", "property": "plasma frequency and Fermi velocity", "method": {"name": "r²SCAN", "program": "The DFT code and BoltzTraP2 26.3.1", "known_error": "In our tests on 28 metals, its plasma frequencies missed the measured ones by 13% in the median and were mostly too high, most of all in the magnets Fe and FeSn, at 1.7 and 2.6 times the measured."}, "notes": ["BoltzTraP2 interpolated the bands from 264 irreducible k-points. The sums over the Fermi surface are at 300 K, without spin–orbit coupling. The plasma frequency is Drude's, unscreened. All electrons are taken to have one mean free path λ, which isn't calculated. Correlations that make electrons heavier are left out."], "structure": {"cell": {"a": 4.383, "c": 17.395}, "sites": [["Sr", "3a", 0, 0, 0], ["Ir", "3a", 0, 0, 0.1944], ["Ga", "3a", 0, 0, 0.5518], ["Sn", "3a", 0, 0, 0.7997]], "relaxed_in": "r²SCAN", "starting_structure": "a calculated one from the Alexandria database"}, "values": {"plasma_frequency_eV": 4.59, "rms_fermi_velocity_1e5_m_per_s": 5.61, "resistivity_times_mean_free_path_1e-16_ohm_m2": 14.0, "lowest_plasma_frequency_eV": 3.53, "highest_plasma_frequency_eV": 5.04, "resistivity_times_mean_free_path_along_best_axis_1e-16_ohm_m2": 12.3, "resistivity_times_mean_free_path_along_worst_axis_1e-16_ohm_m2": 19.5}, "ground_state": {"method": "r²SCAN", "program": "dft", "energy_above_hull_meV_per_atom": 89, "magnetic_order": "none"}, "notes_on_the_results": {"notes": ["The plasma frequency is 5.04 eV in the ab plane and 3.53 along c, with a root mean square of 4.59. On their own k-mesh, these sums have 0.62 states per eV and atom at the Fermi level.", "The resistivity times λ is 12.3 × 10⁻¹⁶ Ω m² in the ab plane and 19.5 along c, with a harmonic mean of 14.0."]}, "run_times": {"this_property": ["r²SCAN single point with band energies, 3 runs (4 atoms, 500 k-points): from 21 s (bands at 264 k-points) to 44 s (bands at 320 k-points) on 4 vCPUs (Intel Xeon), summing to 91 s.", "BoltzTraP2, band interpolation and Boltzmann transport, 2 runs (4 atoms, 3 bands): 9 s (98 irreducible k-points) and 9 s (264 irreducible k-points) on 4 vCPUs (Intel Xeon).", "Together these used 7.3 vCPU-minutes."]}}